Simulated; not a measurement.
{"formula": "Sr2Ag3Sn", "space_group": "Cm", "property": "orbital make-up of the electronic states", "method": {"name": "r²SCAN, with Löwdin's projections of the states", "program": "our DFT code", "known_error": "In our tests on 61 crystals, our DFT code and VASP agreed within 0.05 eV on a centre and 1 point on a share nine times in ten, but another choice of orbitals often changes a share by 10 to 60% of itself, and typically moves a centre by 0.1 eV, or by 0.3 for an early metal's d and 0.7 for a metal's p."}, "notes": ["Our DFT code projects the states on free atoms' orbitals, made orthogonal by Löwdin's method, and our own script averages over energy, so counts and shares are approximate.", "A shell's centre is the mean energy of the middle 80% of its filled states, over all its element's atoms, and its marks are the means around their 10% and 90% points. Its count includes its share of the bonds, so a formally empty shell has one too.", "Energies are from the Fermi level, and states are counted down to −12 eV, or −17 for Sn 5s and Sn 5p. A shell may have gaps between its marks, so its centre is a mean and needn't be a level. Weight in a distant band can pull a mark far out, and the centre too.", "Densities of states are of both spins, and are converged to about 5%, except beside narrow peaks and in dips. Those at the Fermi level are averaged over about 0.1 eV, so beside a steep edge they take in its tail.", "The rest of the states lies in shells that aren't named, such as most elements' outer s, or in no orbital, as between the atoms. Most metals' empty p shells aren't projected on, so their neighbours' counts and shares take in part of that weight.", "The empty d shell of Sr is projected on for the shares, and not for the counts.", "The d shell of Sr is wide enough to take in part of the neighbours' states, so its weight at the Fermi level can be too high.", "These states are calculated without spin–orbit coupling, which would split Sn 5p."], "values": {"filled_shells": {"Ag 4d": {"electrons_per_atom": 9.9, "centre_eV": -4.82, "lower_mark_eV": -5.4, "upper_mark_eV": -4.0}, "Sn 5s": {"electrons_per_atom": 1.7, "centre_eV": -7.23, "lower_mark_eV": -8.2, "upper_mark_eV": -2.6}, "Sn 5p": {"electrons_per_atom": 3.9, "centre_eV": -1.89, "lower_mark_eV": -4.8, "upper_mark_eV": -0.4}}, "states_at_the_fermi_level_per_eV_per_atom": 0.45, "mean_states_per_eV_per_atom_in_ranges_from_the_fermi_level": {"−1.5 to 0 eV": 0.43, "−0.3 to 0 eV": 0.4, "0 to 0.3 eV": 0.37, "0 to 1.5 eV": 0.45}, "shares_at_the_fermi_level_percent": {"Sr 4d": 36, "Sn 5p": 30, "Ag 4d": 5, "Sn 5s": 2, "the rest": 29}, "states_at_the_fermi_level_per_eV_per_atom_of_its_element": {"Sr 4d": 0.48, "Ag 4d": 0.042, "Sn 5s": 0.043, "Sn 5p": 0.79}}, "structure": {"cell": {"a": 11.252, "b": 4.892, "c": 7.937, "beta": 133.08}, "sites": [["Sr", "2a", 0, 0, 0], ["Sr", "2a", 0.0974, 0, 0.5992], ["Ag", "2a", 0.3809, 0, 0.1815], ["Ag", "2a", 0.3846, 0, 0.5771], ["Ag", "2a", 0.708, 0, 0.0259], ["Sn", "2a", 0.7179, 0, 0.4107]], "relaxed_in": "r²SCAN", "starting_structure": "a calculated one from the Alexandria database"}, "ground_state": {"method": "r²SCAN", "program": "our DFT code", "energy_above_hull_meV_per_atom": 31, "magnetic_order": "none"}, "notes_on_the_results": {"notes": ["Within 1.5 eV of the Fermi level the density of states, per eV and atom and averaged over about 0.1 eV, is highest (0.68) at +1.40 eV. Within 1.5 eV of the Fermi level it is lowest (0.25) at −1.35 eV."]}, "run_times": {"this_property": ["Our DFT code, r²SCAN single point with density of states, 2 runs (6 atoms, 9×9×9 k-mesh, 16×16×16 k-mesh for the density of states): 72 to 85 s each on 16 vCPUs (AMD EPYC).", "Of these, the runs added for the analysis of the shells (methods run: r²SCAN) used 23 vCPU-minutes.", "Of these, the runs added for the analysis of the Fermi level (methods run: r²SCAN) used 19 vCPU-minutes.", "A calculation may also rest on runs that weren't added for it."]}}